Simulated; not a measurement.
{"material": "amorphous Ta₇₀Si₂₁La₉ oxide", "family": "optical oxide films and glasses", "design": {"base": "Ta", "second": "Si", "second_percent": 21, "third": "La", "third_percent": 9, "fourth": null, "fourth_percent": 0}, "nominal_atomic_percent": {"La": 2.72, "O": 69.74, "Si": 6.35, "Ta": 21.18}, "method": "One cell of this glass, which learned potentials quenched from the melt and DFT then relaxed. One cell's values scatter about the glass's. Springs kept the hot anions from pairing. So fast a quench leaves more disorder than a real glass has, and the composition may really crystallise or unmix. VASP then calculated the cells in r²SCAN+rVV10 at one k-point, without spin. A cell counts as relaxed if no force is over 0.15 eV/Å. A learned potential proposes how the ions follow a strain or a field, and directions in which it slides are pinned. That can leave one cell's modulus a fifth too high. The moduli are Voigt's averages, an upper bound. Neighbours are counted within 1.32 times the cation's usual distance to its three nearest anions, and their means are over the cations. The mean bond length averages each kind of bond's median. The formation energy is from the elements' crystals and molecules, whose runs had their own cutoff and k-meshes, with no correction. The electrons' responses are plain r²SCAN's. The spectrum is of independent electrons on a finer mesh, with the empty bands raised by HSE06's shift. Tauc's line is fitted where α is 30,000 to 200,000 per cm, and no gap is given where it ends well below the cells' lowest transitions. The index is at 633 nm, from ε∞ in a finite field, with that spectrum's dispersion.", "check_against_measurements": {"summary": "Against measurements on dense films and bulk glasses of oxides and oxynitrides, this method's mean error, and its root-mean-square error in a change, were: density 1% low and 5% (45 cases); Young's modulus 18% low and 21% (29 cases); index 1% high and 3% (34 cases); dielectric constant κ 3% low and 37% (76 cases); Tauc gap 13% low and 23% (31 cases, and 1 with no value). Over amorphous materials of all sorts, they were 1% high and 2% for 50 bond lengths, and 1% high and 13% for 53 coordination numbers. No formation energy or thermal conductivity was compared.", "properties": {"density": {"bar": "met", "least_change_taken_as_resolved": "12%"}, "Young's modulus": {"bar": "missed, with an error in a change of 21% (23% among films), against a bar of 11% and 64% for predicting no change", "least_change_taken_as_resolved": "26%"}, "refractive index": {"bar": "missed, with an error in a change of 4.1% among films, against a bar of 3.5% and 19% for predicting no change", "least_change_taken_as_resolved": "7%"}, "dielectric constant κ": {"bar": "missed, with an error in a change of 37% (45% among films), against a bar of 15% and 90% for predicting no change", "least_change_taken_as_resolved": "57%"}, "Tauc gap": {"bar": "missed, with an error in a change of 23%, against a bar of 9% and 39% for predicting no change", "least_change_taken_as_resolved": "26%"}, "mean bond length": {"bar": "missed, with an error in a change of 2.7% among films, against a bar of 2% and 22% for predicting no change", "least_change_taken_as_resolved": "4%"}, "mean coordination number": {"bar": "missed, with an error in a change of 13% (15% among films), against a bar of 10% and 69% for predicting no change", "least_change_taken_as_resolved": "17%"}}}, "atoms_in_the_cell": {"La": 3, "O": 69, "Si": 6, "Ta": 21}, "density_g_per_cm3": 6.183, "youngs_modulus_gpa": 78.301, "mean_coordination": 5.433, "mean_bond_length_angstrom": 1.992, "formation_energy_ev_per_atom": -3.07, "static_dielectric_constant": 13.553, "refractive_index": 1.926, "tauc_gap_ev": 4.792, "bulk_modulus_gpa": 54.565, "shear_modulus_gpa": 31.051, "electronic_dielectric_constant": 3.581, "hse06_gap_between_levels_at_gamma_ev": 4.535, "failures": [], "structure_from_the_learned_potential": {"cubic_cell_side_angstrom": 11.416, "positions_angstrom": {"La": [[0.302, 9.369, 3.394], [5.119, 3.791, 7.052], [3.72, 0.372, 4.761]], "O": [[8.155, 8.789, 0.557], [4.703, 0.927, 9.534], [9.536, 4.504, 6.563], [0.214, 5.58, 5.388], [10.821, 9.482, 5.499], [4.312, 5.492, 0.848], [5.177, 9.489, 4.56], [5.213, 3.735, 9.563], [7.97, 2.574, 5.233], [2.871, 4.29, 6.784], [7.062, 8.519, 9.603], [9.454, 8.082, 3.17], [6.402, 8.449, 6.71], [9.452, 7.054, 5.802], [6.746, 2.482, 2.883], [9.829, 9.003, 8.241], [7.297, 7.075, 4.194], [8.696, 10.951, 9.729], [0.087, 2.205, 1.698], [7.979, 9.756, 4.302], [4.463, 4.445, 3.256], [1.044, 0.251, 3.557], [2.335, 11.004, 9.202], [0.077, 2.783, 7.008], [8.594, 3.361, 1.196], [10.891, 9.293, 10.58], [11.111, 6.367, 7.831], [6.804, 6.292, 11.133], [9.963, 2.062, 10.639], [5.24, 11.092, 6.713], [1.994, 2.069, 5.18], [3.534, 1.587, 7.225], [4.542, 7.424, 10.751], [1.985, 5.171, 0.908], [9.914, 10.589, 2.247], [5.965, 5.185, 5.542], [5.466, 6.183, 8.636], [4.348, 10.532, 2.346], [1.132, 8.804, 8.216], [0.686, 7.057, 3.034], [1.283, 7.197, 10.52], [6.473, 0.415, 4.536], [9.65, 7.199, 9.975], [5.536, 9.929, 0.033], [4.311, 6.993, 3.923], [5.247, 1.032, 0.874], [8.066, 10.578, 6.864], [8.883, 2.072, 7.847], [5.798, 8.049, 1.98], [2.569, 9.413, 4.051], [1.595, 4.2, 3.255], [6.953, 5.066, 2.535], [9.539, 5.575, 3.733], [7.072, 1.878, 10.242], [3.121, 5.389, 9.946], [2.864, 2.163, 2.649], [2.508, 10.651, 6.794], [4.458, 9.357, 8.574], [0.024, 11.173, 7.857], [10.842, 2.852, 4.36], [0.229, 4.006, 10.718], [5.25, 2.449, 5.158], [2.058, 2.801, 9.003], [9.996, 0.716, 5.863], [6.068, 3.674, 0.528], [3.356, 2.998, 0.156], [10.833, 4.863, 1.682], [7.012, 10.837, 1.958], [2.927, 8.042, 1.567]], "Si": [[8.903, 6.962, 4.256], [1.417, 10.378, 8.01], [5.529, 10.927, 1.33], [6.651, 2.032, 4.454], [7.126, 3.647, 1.817], [10.412, 5.858, 6.428]], "Ta": [[5.268, 5.407, 10.575], [4.032, 8.742, 3.218], [8.704, 1.378, 9.529], [10.005, 10.445, 6.773], [9.766, 2.626, 6.023], [11.366, 7.659, 9.19], [2.072, 3.907, 10.446], [5.76, 8.052, 8.355], [8.438, 9.642, 2.459], [3.955, 11.243, 8.146], [10.455, 3.35, 0.716], [5.27, 2.173, 10.812], [0.042, 5.453, 3.463], [6.682, 10.198, 5.613], [9.148, 9.063, 10.128], [5.838, 5.874, 3.89], [2.79, 6.807, 0.214], [1.948, 2.748, 6.998], [3.159, 3.961, 2.109], [6.279, 8.161, 0.234], [0.977, 2.047, 3.486]]}}, "structure_relaxed_by_dft": {"cubic_cell_side_angstrom": 11.381, "positions_angstrom": {"La": [[0.334, 9.368, 3.385], [5.123, 3.835, 6.99], [3.672, 0.388, 4.723]], "O": [[8.135, 8.754, 0.604], [4.682, 0.879, 9.514], [9.492, 4.481, 6.533], [0.234, 5.537, 5.367], [10.825, 9.427, 5.498], [4.292, 5.491, 0.824], [5.232, 9.378, 4.516], [5.172, 3.689, 9.501], [7.938, 2.553, 5.201], [2.868, 4.322, 6.786], [7.017, 8.49, 9.623], [9.471, 8.093, 3.168], [6.379, 8.435, 6.74], [9.443, 7.039, 5.796], [6.731, 2.481, 2.846], [9.778, 8.934, 8.231], [7.299, 7.125, 4.165], [8.642, 10.882, 9.724], [0.157, 2.237, 1.638], [8.028, 9.79, 4.345], [4.508, 4.439, 3.2], [1.103, 0.256, 3.538], [2.272, 10.999, 9.193], [0.077, 2.759, 6.963], [8.567, 3.351, 1.15], [10.855, 9.258, 10.576], [11.09, 6.303, 7.81], [6.797, 6.25, 11.106], [9.97, 2.012, 10.608], [5.161, 11.031, 6.661], [2.002, 2.112, 5.148], [3.539, 1.623, 7.214], [4.546, 7.401, 10.697], [1.979, 5.143, 0.889], [9.912, 10.616, 2.248], [6.039, 5.174, 5.452], [5.462, 6.137, 8.61], [4.313, 10.487, 2.385], [1.087, 8.793, 8.196], [0.712, 7.045, 3.022], [1.276, 7.166, 10.475], [6.42, 0.41, 4.506], [9.603, 7.143, 9.961], [5.505, 9.856, 0.095], [4.226, 6.923, 3.967], [5.226, 1.026, 0.893], [7.999, 10.562, 6.897], [8.881, 2.035, 7.81], [5.759, 7.905, 2.026], [2.571, 9.366, 4.123], [1.608, 4.179, 3.229], [6.969, 5.086, 2.484], [9.521, 5.58, 3.715], [7.061, 1.868, 10.211], [3.117, 5.375, 9.903], [2.891, 2.145, 2.631], [2.412, 10.681, 6.779], [4.397, 9.34, 8.56], [11.305, 11.147, 7.881], [10.805, 2.838, 4.318], [0.187, 4.07, 10.632], [5.216, 2.464, 5.114], [2.019, 2.789, 8.983], [9.957, 0.684, 5.799], [6.032, 3.675, 0.504], [3.358, 2.981, 0.141], [10.802, 4.862, 1.667], [6.984, 10.795, 1.987], [2.932, 8.027, 1.571]], "Si": [[8.9, 6.971, 4.248], [1.339, 10.378, 8.01], [5.495, 10.887, 1.365], [6.617, 2.029, 4.415], [7.108, 3.651, 1.784], [10.39, 5.822, 6.403]], "Ta": [[5.262, 5.357, 10.521], [3.996, 8.663, 3.237], [8.696, 1.342, 9.499], [9.931, 10.396, 6.734], [9.737, 2.601, 5.997], [11.301, 7.616, 9.153], [2.047, 3.91, 10.418], [5.706, 8.029, 8.373], [8.444, 9.651, 2.487], [3.89, 11.21, 8.118], [10.43, 3.356, 0.671], [5.254, 2.141, 10.771], [0.06, 5.434, 3.438], [6.638, 10.164, 5.602], [9.108, 9.015, 10.126], [5.845, 5.912, 3.822], [2.785, 6.797, 0.193], [1.957, 2.765, 6.98], [3.185, 3.942, 2.078], [6.271, 8.094, 0.277], [0.991, 2.065, 3.451]]}}, "run_times": ["melt and quench on the learned potential PET-MAD-S 1.6 (with VASP's single points, to correct its pressure), 6 runs (99 to 103 atoms): 4,128 to 11,709 s each on 4 vCPUs (AMD EPYC, Intel Xeon).", "r²SCAN+rVV10 relaxation in VASP, 6 runs (99 to 103 atoms): 502 to 5,236 s each on 16 vCPUs (AMD EPYC, Intel Xeon).", "r²SCAN response to a field in VASP, 4 runs (99 to 103 atoms): 1,619 to 3,616 s each on 16 vCPUs (AMD EPYC, Intel Xeon).", "r²SCAN+rVV10 force constants in VASP, 4 runs (99 to 103 atoms): 609 to 1,297 s each on 16 vCPUs (AMD EPYC, Intel Xeon).", "r²SCAN+rVV10 elastic constants in VASP, 6 runs (99 to 103 atoms): 910 to 2,158 s each on 16 vCPUs (AMD EPYC, Intel Xeon).", "HSE06 levels in VASP, 4 runs (99 to 103 atoms): 276 to 461 s each on 16 vCPUs (AMD EPYC, Intel Xeon).", "r²SCAN optical spectrum in VASP, 4 runs (99 to 103 atoms): 559 to 993 s each on 16 vCPUs (AMD EPYC, Intel Xeon)."]}